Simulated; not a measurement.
{"formula": "EuBr2", "space_group": "P4/n", "property": "magnetic ordering temperature, exchange couplings and magnons", "method": {"name": "r²SCAN+U (U = 5.4 eV on Eu) linear response, with a classical Monte Carlo", "program": "The DFT code and UppASD 6.0.2", "known_error": "It gave 0.5 to 2.9 times the measured one, and came within a quarter for none."}, "notes": ["These values belong to the calculated collinear order, which may well not be the real one, and another order would have others.", "The spins are turned slightly, with all the electrons free to relax, and the energy is mapped on E = −Σ J e·e over pairs of unit vectors, so a positive J favours parallel spins.", "The model leaves out anisotropy, which can hold a collinear order against a small gain.", "The Curie–Weiss temperature is much rougher than an ordering temperature, and can have the wrong sign where couplings compete.", "A coupling's neighbours are the number of such pairs that an atom of its first site has, on average.", "With the same couplings, quantum spins S would have mean-field and Curie–Weiss temperatures (S + 1)/S times as large as these classical ones.", "The model leaves out the spins' dipolar energy, which matters where they order at a few kelvin.", "With a U the couplings and magnons may still be too strong. Classical spins order too low, which can hide that in the temperature.", "An element's sites are numbered as they come in the structure.", "The remaining notes are on the crystal's structure and ground state.", "r²SCAN can make the volume of a compound of divalent Eu 5% too small.", "Going by its formulas, the lowest mixture of competing phases holds more trivalent Eu than the crystal does. r²SCAN binds that ion too weakly, and so puts the crystal too low against that mixture, by up to about 40 meV per atom.", "r²SCAN puts europium's filled 4f states too high, so the real gap may be much wider than r²SCAN's.", "r²SCAN+rVV10 can choose the wrong magnetic order, or give one to a crystal that really has none."], "caution": "Some of these results are doubtful; see the notes after them.", "structure": {"origin_choice": 2, "cell": {"a": 11.449, "c": 6.991}, "sites": [["Eu", "2c", 0.25, 0.25, 0.1365], ["Eu", "8g", 0.0896, 0.5993, 0.2494], ["Br", "2a", 0.25, 0.75, 0], ["Br", "2b", 0.25, 0.75, 0.5], ["Br", "8g", 0.0392, 0.3415, 0.3723], ["Br", "8g", 0.0417, 0.1618, 0.8896]], "relaxed_in": "r²SCAN+rVV10", "starting_structure": "a calculated one from the Materials Project"}, "values": {"curie_temperature_K": null, "mean_field_temperature_K": null, "curie_weiss_temperature_K": 2.0, "model_keeps_the_order": false, "magnon_bandwidth_meV": null, "mean_spins_with_what_they_induce_μB": {"Eu1": 7.0, "Eu2": 7.0}, "chief_couplings": [{"pair": "Eu1–Eu2", "distance_Å": 4.47, "neighbours": 4, "J_meV": 0.03}, {"pair": "Eu1–Eu2", "distance_Å": 5.04, "neighbours": 4, "J_meV": 0.12}, {"pair": "Eu1–Eu2", "distance_Å": 6.04, "neighbours": 4, "J_meV": -0.17}, {"pair": "Eu2–Eu2", "distance_Å": 4.65, "neighbours": 2, "J_meV": 0.04}, {"pair": "Eu2–Eu2", "distance_Å": 4.99, "neighbours": 4, "J_meV": 0.14}, {"pair": "Eu2–Eu2", "distance_Å": 5.04, "neighbours": 1, "J_meV": 0.18}]}, "measured": ["Measured on EuBr2 (phase not stated): Curie-Weiss temperature 0 K (90 to 292 K)."], "ground_state": {"method": "r²SCAN+rVV10", "program": "dft", "energy_above_hull_meV_per_atom": 0, "magnetic_order": "ferromagnetic"}, "notes_on_the_results": {"notes": ["Europium's couplings are weak, so they can be sensitive to the PAW data, to the U, and to the orbitals on which that acts, which here are orthogonalised pseudo-atomic ones.", "In this calculation it is an insulator.", "All of one atom's couplings add up to: Eu1 −0.07, Eu2 +0.66 meV. The model fades them out between 7 and 14 Å, and each sum is of the faded ones, though the chief couplings are given whole.", "Cooled in UppASD, the model ends in a spiral or canted state, 0.13 meV per spin below this order. That gain is 33.6% of the cooled state's energy. In that state the Eu1–Eu2 pairs at 5.04 Å that are parallel in this order have a mean cosine of +0.42, and the Eu1–Eu2 pairs at 6.04 Å that are parallel in this order have a mean cosine of −0.47.", "In a classical Monte Carlo (UppASD) the cooled state orders at 1.4 K, against 3.2 K in mean field. Since that state isn't the collinear order that was calculated, neither of its temperatures is given as a value. Couplings from small turns may not hold so far from the calculated order, so they suggest only that turning some spins would lower it.", "The response is on a k-mesh of 45 points, with a smearing of 0.05 eV."]}, "run_times": {"this_property": ["r²SCAN+U single point (30 atoms, 16 k-points, spin-polarised, light settings): 18 s on 16 vCPUs (AMD EPYC).", "r²SCAN+U single point with exchange couplings (30 atoms, 45 k-points, spin-polarised): 20 min on 16 vCPUs (Intel Xeon).", "UppASD, classical Heisenberg Monte Carlo temperature scan with the model's ground state (10 spins and 644 couplings per cell, supercells of some thousands of spins): 2.3 min on 2 vCPUs (AMD EPYC).", "Together these used 5.5 vCPU-hours."]}}